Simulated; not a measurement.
{"formula": "HfO2", "space_group": "Pca2_1", "property": "point defect", "of": {"defect": "Al on Hf's site"}, "method": {"name": "HSE06 supercell at one k-point, with the atoms relaxed from where r²SCAN left them after a search in PBEsol, and corrected for its size, with r²SCAN's changes of energy in a larger supercell of 192 atoms", "program": "VASP 6.6.1, with our DFT code for the band gap and the permittivities, and pydefect 0.10.1 for the correction", "known_error": "Only two deep acceptors' levels were checked, which were 0.06 and 0.13 eV deeper than measured; those tests had no larger supercell and no relaxation in the hybrid."}, "notes": ["Charges from +1 to −1 were calculated, in a supercell of 96 atoms whose images lie 10.5 Å apart. There, at one mean-value k-point, away from Γ, VASP relaxed 25 defect structures with PBEsol, and then, with r²SCAN, the best at each charge that the defect held. A relaxation stops, often at its first step in the second functional, once it is predicted to gain under 4 meV more in the first or 8 meV in the second, and that gain is counted. One that runs out of steps may have up to 50 meV left. The size correction (after Kumagai and Oba) uses a static permittivity of 19 to 24 by axis.", "This Al has no valence electron left to give once the defect's charge is −1, so at +1 the further holes are on the host's atoms, some of which may have formed a new bond. Only the nearest neighbours are listed, so longer bonds may be left out.", "The remaining notes are on the crystal's structure and ground state.", "The gap in r²SCAN is typically 20 to 30% too narrow, by our tests."], "caution": "Some of these results are doubtful; see the notes after them.", "structure": {"cell": {"a": 5.247, "b": 5.031, "c": 5.06}, "sites": [["Hf", "4a", 0.0325, 0.233, 0], ["O", "4a", 0.133, 0.43, 0.3602], ["O", "4a", 0.2321, 0.9611, 0.7499]], "relaxed_in": "r²SCAN", "starting_structure": "a calculated one from the Materials Project"}, "values": {"host_band_gap_eV": 6.08, "stable_charges": [1, -1], "transition_levels": [{"charges": "+1/-1", "above_valence_band_eV": 1.26, "below_conduction_band_eV": 4.83}]}, "ground_state": {"method": "r²SCAN", "program": "our DFT code", "energy_above_hull_meV_per_atom": 20, "magnetic_order": "none"}, "notes_on_the_results": {"notes": ["VASP then relaxed the perfect cell and three of the defect's structures in HSE06, on the same lattice. The perfect cell's atoms moved by up to 0.01 Å, which gained 0.02 eV, and the defect's structures were given the same moves beforehand. The valence-band top is the perfect cell's highest level, moved by r²SCAN's step from its k-point to the true top, and the gap of 6.1 eV is HSE06's by our DFT code. These values leave out spin–orbit coupling, which narrows the ground state's gap by 0.05 eV.", "With r²SCAN, VASP also relaxed the states that are stable or nearly so in a larger supercell, of 192 atoms whose images lie 14.3 Å apart, and corrected them likewise. That changed their energies by +0.01 eV at +1, +0.02 eV at 0 and +0.03 eV at −1. HSE06 wasn't run in that cell, and its energies at those charges are given the same changes.", "As the Fermi level rises through the gap, the defect's charge goes from +1 to −1. (+1/−1) lies 1.26 eV above the valence-band top and 4.83 eV below the conduction-band bottom. It takes more than one electron at once (negative U), and there the charge 0 lies 0.27 eV higher.", "Counting from the valence-band top, the study from r²SCAN's energies, in the same gap, has (+1/−1) at 1.10 eV.", "At a charge of −1, it has 6 O at 1.90 to 2.12 Å, where Hf had 7 O at 2.03 to 2.25 Å (of which 1 O is now 2.84 Å away), and lies 0.3 Å off the site. At a charge of +1, it has 6 O at 1.83 to 2.24 Å, where Hf had 7 O at 2.03 to 2.25 Å (of which 1 O is now 2.76 Å away), and lies 0.4 Å off the site, and one O atom has moved 1.0 Å off its site.", "The defect's own relaxation in HSE06 gained 0.04 eV at +1, 0.03 eV at 0 and 0.01 eV at −1.", "The following capture's numbers are only for information, and aren't settled, since one of its two states isn't counted as stable. At a charge of 0 the defect can capture an electron from the conduction-band bottom, which frees 5.10 eV. The atoms then move, by 3.3 amu^½ Å in mass-weighted distance, and give 1.55 eV to phonons, so the emission peaks at 3.55 eV. Of that relaxation, 0.36 eV is the correction for the cell's size, mostly for the ions' polarisation beyond it. The motion and its forces are only those within the cell. By the forces that set off that motion, the phonons' mean energy is 52 meV, and so the Huang–Rhys factor is 30. That makes the band 0.67 eV wide at half its height in the cold, and 0.77 eV at 300 K. The two states' parabolas cross 2.0 eV up, which is the classical barrier to capture without light. Any error in HSE06's gap passes into these energies. This capture is at the level (0/−1), 0.98 eV above the valence-band top and 5.10 eV below the conduction-band bottom. That isn't among the levels above, since the state at a charge of 0 misses being stable by 0.27 eV where it comes nearest. In that state, with one unpaired electron and 72% of the atoms' spin on one O, it has 6 O at 1.92 to 2.01 Å, where Hf had 7 O at 2.03 to 2.25 Å (of which 1 O is now 2.87 Å away), and lies 0.3 Å off the site.", "HSE06 often makes so wide a gap too narrow, by a few tenths of an eV or, in the widest, by over 2 eV, so levels may lie further from one edge or both than is given, and one just inside the true gap may be missed.", "The remaining notes are on the crystal's structure and ground state.", "The crystal lies 20 meV per atom above another structure of this formula, a measured one (COD 1528988) in space group P2_1/c."]}, "run_times": {"this_property": ["Our DFT code, r²SCAN single point (12 atoms, 96 k-points): 13 s on 4 vCPUs (AMD EPYC).", "Our DFT code, HSE06 single point with band energies (12 atoms, 36 k-points, bands at 10 k-points): 60 s on 16 vCPUs (AMD EPYC).", "Our DFT code, r²SCAN single point with band energies (12 atoms, 128 k-points, bands at 4 k-points): 17 s on 4 vCPUs (AMD EPYC).", "Our DFT code, r²SCAN DFPT Γ-point phonons, permittivity and Born charges with their ground state (12 atoms, 96 k-points, further k-points of its own for the field's response): 32 s on 16 vCPUs (AMD EPYC).", "pydefect, finite-size charge corrections, 30 runs: 2 to 3 s each on 4 vCPUs, summing to 63 s.", "Its runs, timed or not, include those on the perfect crystal, and the semilocal search for the defect's structures."]}}